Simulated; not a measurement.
{"formula": "CaZn2WN4", "space_group": "Pmn2_1", "property": "electric field gradients and quadrupole couplings", "method": {"name": "r²SCAN", "program": "dft", "known_error": "In our tests on 74 crystals, 83 quadrupole couplings of various elements lay typically 10% from the measured ones, and within 25% four times in five, though small ones can be far off."}, "notes": ["The gradients are for atoms at rest. Vzz is the tensor's principal value of largest size. A coupling is the size of eQVzz/h, for the isotope's tabulated quadrupole moment Q (Stone, IAEA, INDC(NDS)-0833, 2021). A site's number counts its element's sites in the structure's order.", "Spin–orbit coupling is left out, which can move the gradients at and beside W. In our tests it moved some heavy elements' by next to nothing, and Bi's in Bi₂Se₃ by over half.", "We haven't compared a gradient at W with measurement, so the known error doesn't cover it.", "The remaining notes are on the crystal's structure and ground state.", "The gap in r²SCAN is typically 20 to 30% too narrow, by our tests."], "values": {"sites": {"Ca": {"Vzz_1e21_V_per_m2": -3.22, "asymmetry": 0.41, "isotope": "43Ca", "quadrupole_coupling_size_MHz": 3.18, "highest_NQR_line_MHz": 0.669}, "Zn": {"Vzz_1e21_V_per_m2": 1.86, "asymmetry": 0.22, "isotope": "67Zn", "quadrupole_coupling_size_MHz": 5.48, "highest_NQR_line_MHz": 1.63}, "W": {"Vzz_1e21_V_per_m2": -16.2, "asymmetry": 0.14}, "N1": {"Vzz_1e21_V_per_m2": 2.7, "asymmetry": 0.75, "Vzz_axis": "along a", "isotope": "14N", "quadrupole_coupling_size_MHz": 1.33, "highest_NQR_line_MHz": 1.25}, "N2": {"Vzz_1e21_V_per_m2": 2.99, "asymmetry": 0.32, "Vzz_axis": "along a", "isotope": "14N", "quadrupole_coupling_size_MHz": 1.48, "highest_NQR_line_MHz": 1.23}, "N3": {"Vzz_1e21_V_per_m2": -2.54, "asymmetry": 0.72, "Vzz_axis": "at 45° to its shortest bond (to W)", "isotope": "14N", "quadrupole_coupling_size_MHz": 1.26, "highest_NQR_line_MHz": 1.17}}}, "structure": {"cell": {"a": 7.142, "b": 5.632, "c": 5.36}, "sites": [["Ca", "2a", 0, 0.1861, 0], ["Zn", "4b", 0.2472, 0.3262, 0.4836], ["W", "2a", 0, 0.8096, 0.4788], ["N", "2a", 0, 0.1388, 0.5475], ["N", "2a", 0, 0.7783, 0.1318], ["N", "4b", 0.2107, 0.6621, 0.6099]], "relaxed_in": "r²SCAN", "starting_structure": "a calculated one from the Alexandria database"}, "ground_state": {"method": "r²SCAN", "program": "dft", "energy_above_hull_meV_per_atom": 4, "magnetic_order": "none"}, "notes_on_the_results": {"notes": ["By Löwdin's projections, N1's p orbital along the axis of Vzz holds 1.48 electrons, and the two across it 1.49 each on average; N2's p orbital along the axis of Vzz holds 1.48 electrons, and the two across it 1.49 each on average; N3's p orbital along the axis of Vzz holds 1.50 electrons, and the two across it 1.49 each on average. These counts move charge from anions to cations, so they compare only between sites with like neighbours, and to about 0.03 electron. In our tests an imbalance of under 0.2 electron followed the gradient poorly."]}, "run_times": {"this_property": ["r²SCAN single point with electric field gradients (16 atoms, 200 k-points): 34 s on 4 vCPUs (AMD EPYC).", "r²SCAN single point (16 atoms, 200 k-points): 38 s on 4 vCPUs (AMD EPYC).", "Together these used 4.8 vCPU-minutes."]}}